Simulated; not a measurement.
{"formula": "C4H12N2O6V2", "space_group": "P2_1/c", "property": "Bader charges", "method": {"name": "r²SCAN+U+rVV10 (U = 1 eV on V), with Bader's analysis of the density", "program": "our DFT code", "known_error": "In our tests on over 100 crystals, our DFT code's and VASP's mean charges of an element differed by 0.01 e in the median, and by about 0.3 e at most, in perchlorates, where our DFT code's match a calculation with all the electrons."}, "notes": ["Sites are numbered by element in the order of the structure's list, and are given only where an element's atoms differ by 0.05 e or more.", "A Bader charge is not an oxidation state: in a salt it's usually smaller, and in an alloy it also counts how the atoms share the space.", "Our own script averages the atoms' charges, and gives any maximum of the density on a bond between two like atoms of a non-metal or metalloid to those atoms.", "The remaining notes are on the crystal's structure and ground state.", "In our tests on oxides, the gap in r²SCAN with a U missed measured ones by 0.5 eV on average, and was about as often too wide as too narrow."], "values": {"mean_charges_e": {"N": -1.13, "H": 0.24, "V": 2.24, "C": 0.26, "O": -1.03}, "charges_of_unlike_sites_e": {"H1": 0.12, "H2": 0.53, "H3": 0.09, "H4": 0.49, "H5": 0.11, "H6": 0.1, "O1": -0.99, "O2": -0.93, "O3": -1.16}, "mean_basin_volumes_Å3": {"N": 10.7, "H": 4.3, "V": 7.8, "C": 7.8, "O": 17.7}}, "structure": {"cell": {"a": 6.004, "b": 14.129, "c": 5.482, "beta": 101.82}, "sites": [["N", "4e", 0.1425, 0.0777, 0.4595], ["H", "4e", 0.0314, 0.6543, 0.808], ["H", "4e", 0.0431, 0.1111, 0.3013], ["H", "4e", 0.125, 0.0554, 0.8323], ["H", "4e", 0.2882, 0.1178, 0.5124], ["H", "4e", 0.2913, 0.5197, 0.7527], ["H", "4e", 0.3143, 0.5486, 0.0735], ["V", "4e", 0.4186, 0.6913, 0.4831], ["C", "4e", -0.0118, 0.5808, 0.8367], ["C", "4e", 0.2012, 0.5217, 0.9058], ["O", "4e", 0.1424, 0.6739, 0.3939], ["O", "4e", 0.4484, 0.1001, 0.0958], ["O", "4e", 0.5033, 0.2062, 0.681]], "relaxed_in": "r²SCAN+U+rVV10 (U = 1 eV on V)", "starting_structure": "a measured one from the Crystallography Open Database"}, "ground_state": {"method": "r²SCAN+U+rVV10", "program": "our DFT code", "energy_above_hull_meV_per_atom": 138, "magnetic_order": "none"}, "run_times": {"this_property": ["Our DFT code, r²SCAN+U+rVV10 single point with Bader charges (52 atoms, 96 k-points): 25 s on 16 vCPUs (AMD EPYC)."]}}